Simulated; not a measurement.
{"material": "amorphous SiO₂/largely crystalline HfO₂ with an oxide layer of 75% Mg and 25% Zr", "family": "dipole layers between amorphous silica and largely crystalline hafnia", "design": {"dopant": "Zr", "codopant": "Mg", "share": 75}, "added_cations_1e14_per_cm2": {"Mg": 5.44, "Zr": 1.81}, "method": "Learned potentials made this structure. NEP89 quenched the two films, and PET-MAD relaxed them, and then, with every mass set to 25 u, melted the middle of the stack at 5000 K, held it at 3200 K for 4.5 ps, cooled it to 1400 K in 9 ps and then to 100 K, and relaxed it. r²SCAN at 500 eV (PAW, Γ point, dipole correction) then relaxed it for up to 12 steps, towards 0.12 eV/Å. Atoms tagged 0 stayed where the potentials put them, and those tagged 2 moved as one body. The undoped stacks' and crystalline oxides' values were calculated beforehand in the DFT code, with the same PAW files. A threshold shift is the vacuum step of a blank, which is the same stack with a layer of HfO₂, less this stack's.", "check_against_measurements": "This method missed its check: for six elements, differences between mean shifts were 0.32 V off, where 0.25 was allowed and predicting no change gives 0.44. That supports a large change's direction, and not its size. The other quantities are unchecked. No measured shift was compared for Zr.", "limits": "There is no silicon channel, gate metal or fixed charge, and the layer was put at the interface by hand. The potentials have no explicit long-range electrostatics. PET-MAD's energies favour large dipoles more than r²SCAN's do, so it probably exaggerates differences between layers. The slab's free faces can set its gap. The melt's height is fixed by an assumed volume for each oxide, which the added thickness mostly repeats.", "note": "This is one small glass. Its step scatters from glass to glass by 0.6 to 1.2 V, depending on the layer, so only the mean of many is a prediction. A state's shares are as the DFT code divides it among the atoms, and another division would give other shares.", "zero_of_the_shifts": "The blank only adds HfO₂ to HfO₂, which should shift nothing, yet its vacuum step lies 0.26 ± 0.05 V from that of the stack with no layer, for an unknown cause. So the zero of these shifts is unsure by about that much, and those from the blank were mostly more negative than the measured ones. This layer's mean shift is negative from the blank and positive from the stack with no layer, so the calculation doesn't show which way it moves a threshold.", "threshold_shift_of_all_cells_V": {"mean": -0.155, "standard_error": 0.074, "cells": 128, "mean_from_the_stack_with_no_layer": 0.11}, "r2SCAN": {"vacuum_step_hafnia_less_silica_eV": -1.591, "slab_gap_eV": 4.245, "highest_filled_state_shares": {"O": 0.95, "Si": 0.0, "Hf": 0.04, "Zr": 0.0, "Mg": 0.0}, "lowest_empty_state_shares": {"O": 0.4, "Si": 0.0, "Hf": 0.59, "Zr": 0.01, "Mg": 0.0}, "threshold_shift_V": 0.177, "largest_force_left_eV_per_angstrom": 0.056, "dopants": {"Mg": {"effective_coordination_number": 4.4, "oxygen_bond_angstrom": 2.017, "share_of_its_oxygens_on_Si": 0.39, "share_of_its_oxygens_on_Hf": 0.65}, "Zr": {"effective_coordination_number": 5.15, "oxygen_bond_angstrom": 2.081, "share_of_its_oxygens_on_Si": 0.45, "share_of_its_oxygens_on_Hf": 0.55}}, "Si_O_Si_bridges": 42, "oxygens_on_one_Si": 12, "O_O_bonds": 0}, "structure_from_the_learned_potentials": {"cell_angstrom": [10.5, 10.5, 28.0], "elements": "O O O O O Si Si O Si Si Si O Si Si O O O Si O Si Si O O Si Si Si O O O O O Si O O O O O O O O Si O O O Si O O O O O O O O Si O O O Si Si O Si Si Si O Si O Si O O O O O Hf O O O Hf O Hf O O O O O O O Hf O O O Hf Hf O O O O Hf O O O O O O Hf Hf O Hf O Hf O O Hf O O Hf Hf O O Hf O Hf O Hf O Hf O Hf O O Hf O Hf O O Hf O O O O O O O Hf Hf Zr O O O O Mg Mg O O O Mg Mg O O O Mg Mg Zr", "tags": "101011000000111100101101001100010011001110100001010111001011010010110110211222221212112212212221212111111112222111222112211211122212121221211211111111111111111111", "positions_angstrom": [[9.83, 7.351, 10.447], [6.463, 9.793, 5.112], [8.294, 5.93, 12.107], [7.145, 3.904, 5.492], [5.703, 5.2, 12.191], [9.364, 0.744, 8.885], [5.062, 9.721, 5.95], [4.737, 3.018, 6.035], [2.286, 0.317, 6.029], [1.471, 7.931, 7.298], [6.609, 5.971, 8.385], [3.157, 4.156, 7.765], [1.63, 4.558, 12.012], [9.626, 5.929, 11.169], [1.27, 8.13, 8.892], [1.182, 3.118, 12.699], [5.326, 6.929, 8.01], [5.747, 4.28, 6.227], [3.05, 4.913, 12.746], [3.699, 2.698, 7.225], [0.332, 8.64, 10.135], [4.482, 3.175, 11.085], [3.79, 0.089, 5.393], [4.495, 4.171, 12.406], [8.681, 3.822, 6.06], [6.807, 9.943, 8.379], [9.915, 9.919, 9.616], [4.287, 9.109, 11.87], [4.597, 8.189, 5.84], [6.177, 4.528, 7.778], [0.676, 4.201, 8.404], [3.939, 2.1, 9.957], [8.748, 3.639, 7.68], [8.982, 10.395, 5.172], [0.365, 5.554, 12.188], [6.752, 6.127, 9.996], [1.889, 9.407, 6.741], [8.011, 6.479, 7.664], [9.769, 2.166, 9.591], [7.723, 0.712, 8.846], [2.104, 3.964, 9.052], [4.516, 2.015, 8.444], [4.711, 3.319, 13.768], [9.978, 0.842, 7.388], [9.97, 1.032, 5.773], [5.452, 10.163, 7.489], [8.366, 7.775, 5.349], [2.378, 2.466, 9.674], [2.732, 6.909, 7.046], [1.144, 9.029, 11.418], [0.962, 0.732, 5.165], [5.293, 8.304, 15.609], [1.831, 2.93, 15.334], [3.68, 7.719, 15.459], [9.45, 2.54, 5.413], [2.49, 1.681, 6.903], [6.23, 0.172, 12.202], [7.912, 9.303, 5.69], [5.303, 10.058, 10.998], [6.168, 9.395, 9.789], [9.066, 6.73, 6.404], [6.761, 6.313, 11.636], [4.341, 6.862, 6.7], [4.889, 5.607, 5.796], [1.2, 2.109, 14.018], [9.337, 5.275, 5.722], [9.735, 3.665, 8.955], [4.198, 0.647, 10.537], [0.046, 7.358, 6.734], [2.082, 4.799, 10.446], [9.36, 4.713, 10.118], [7.828, 9.237, 7.324], [9.629, 9.338, 21.349], [4.215, 2.378, 19.279], [4.943, 0.279, 14.484], [0.242, 0.588, 21.069], [6.961, 7.587, 22.44], [5.81, 2.337, 22.879], [4.37, 2.336, 21.359], [3.001, 9.329, 22.821], [6.916, 9.396, 18.991], [0.557, 5.838, 22.885], [9.514, 9.567, 19.158], [5.81, 5.841, 22.879], [4.204, 0.428, 17.139], [9.46, 2.25, 19.252], [6.962, 4.088, 22.445], [3.0, 5.832, 22.833], [4.276, 9.432, 19.212], [0.243, 4.086, 21.072], [9.627, 2.338, 21.351], [3.255, 7.538, 18.729], [2.964, 0.586, 20.874], [5.49, 4.086, 21.063], [3.001, 2.328, 22.838], [3.263, 8.607, 14.177], [9.628, 5.838, 21.348], [3.928, 6.137, 15.398], [0.558, 2.335, 22.889], [7.156, 6.163, 14.79], [6.961, 2.588, 18.719], [2.066, 0.77, 13.747], [9.2, 5.966, 19.063], [2.936, 0.621, 18.674], [8.542, 3.963, 18.676], [6.792, 5.294, 18.911], [0.354, 9.482, 17.65], [5.491, 7.584, 21.054], [4.373, 5.834, 21.358], [2.967, 7.574, 20.873], [8.249, 2.341, 22.817], [7.311, 7.249, 18.976], [7.634, 7.591, 17.051], [8.82, 3.108, 16.726], [1.71, 7.583, 22.458], [1.708, 4.083, 22.465], [8.218, 4.088, 20.86], [7.053, 0.374, 16.896], [8.61, 7.454, 15.395], [8.217, 0.592, 20.86], [6.958, 0.588, 22.442], [1.734, 6.231, 18.469], [8.097, 0.631, 18.724], [8.249, 9.338, 22.809], [2.319, 4.264, 18.783], [4.087, 5.567, 19.286], [5.564, 9.488, 17.467], [2.965, 4.075, 20.881], [0.559, 9.335, 22.886], [4.374, 9.334, 21.351], [1.685, 2.253, 18.594], [1.71, 0.584, 22.46], [1.597, 0.45, 16.845], [0.246, 7.588, 21.064], [5.373, 3.876, 18.422], [5.81, 9.338, 22.872], [8.25, 5.841, 22.812], [5.307, 7.429, 18.038], [8.22, 7.585, 20.857], [8.208, 9.427, 14.719], [10.25, 1.718, 14.747], [5.488, 0.588, 21.057], [0.427, 2.335, 16.92], [8.385, 0.8, 15.389], [5.475, 9.095, 13.559], [7.457, 2.329, 14.422], [1.824, 9.284, 18.927], [6.445, 7.705, 12.358], [3.608, 4.0, 17.284], [5.814, 6.379, 16.269], [5.794, 1.694, 13.529], [10.327, 7.928, 16.543], [2.936, 8.222, 16.792], [9.576, 0.625, 17.117], [3.538, 4.17, 15.3], [0.029, 6.089, 17.445], [0.412, 4.172, 17.803], [9.384, 5.566, 15.78], [6.231, 4.366, 16.537], [2.442, 9.606, 12.592], [3.162, 0.311, 15.408], [7.809, 4.255, 15.306]]}, "structure_after_r2SCAN": {"cell_angstrom": [10.5, 10.5, 28.0], "elements": "O O O O O Si Si O Si Si Si O Si Si O O O Si O Si Si O O Si Si Si O O O O O Si O O O O O O O O Si O O O Si O O O O O O O O Si O O O Si Si O Si Si Si O Si O Si O O O O O Hf O O O Hf O Hf O O O O O O O Hf O O O Hf Hf O O O O Hf O O O O O O Hf Hf O Hf O Hf O O Hf O O Hf Hf O O Hf O Hf O Hf O Hf O Hf O O Hf O Hf O O Hf O O O O O O O Hf Hf Zr O O O O Mg Mg O O O Mg Mg O O O Mg Mg Zr", "tags": "101011000000111100101101001100010011001110100001010111001011010010110110211222221212112212212221212111111112222111222112211211122212121221211211111111111111111111", "positions_angstrom": [[9.881, 7.272, 10.459], [6.463, 9.793, 5.112], [8.381, 5.783, 12.079], [7.145, 3.904, 5.492], [5.746, 5.137, 12.115], [9.362, 0.708, 8.884], [5.062, 9.721, 5.95], [4.737, 3.018, 6.035], [2.286, 0.317, 6.029], [1.471, 7.931, 7.298], [6.609, 5.971, 8.385], [3.157, 4.156, 7.765], [1.72, 4.436, 11.961], [9.709, 5.835, 11.153], [1.275, 8.125, 8.89], [1.29, 2.95, 12.533], [5.326, 6.929, 8.01], [5.747, 4.28, 6.227], [3.132, 4.743, 12.737], [3.699, 2.698, 7.225], [0.325, 8.6, 10.131], [4.52, 3.091, 11.015], [3.79, 0.089, 5.393], [4.593, 4.056, 12.34], [8.681, 3.822, 6.06], [6.807, 9.943, 8.379], [9.887, 9.864, 9.605], [4.394, 8.971, 11.745], [4.597, 8.189, 5.84], [6.177, 4.528, 7.778], [0.676, 4.201, 8.404], [3.912, 2.028, 9.933], [8.748, 3.639, 7.68], [8.982, 10.395, 5.172], [0.453, 5.434, 12.165], [6.815, 6.063, 9.974], [1.889, 9.407, 6.741], [8.011, 6.479, 7.664], [9.792, 2.124, 9.582], [7.717, 0.709, 8.86], [2.111, 3.94, 9.034], [4.516, 2.015, 8.444], [4.902, 3.164, 13.647], [9.978, 0.842, 7.388], [9.97, 1.032, 5.773], [5.452, 10.163, 7.489], [8.366, 7.775, 5.349], [2.358, 2.429, 9.65], [2.732, 6.909, 7.046], [1.126, 8.996, 11.418], [0.962, 0.732, 5.165], [5.536, 8.042, 15.364], [2.012, 2.705, 15.125], [3.923, 7.466, 15.236], [9.45, 2.54, 5.413], [2.49, 1.681, 6.903], [6.306, 0.104, 12.015], [7.912, 9.303, 5.69], [5.318, 9.991, 10.886], [6.188, 9.287, 9.716], [9.066, 6.73, 6.404], [6.863, 6.2, 11.6], [4.341, 6.862, 6.7], [4.889, 5.607, 5.796], [1.406, 1.886, 13.807], [9.337, 5.275, 5.722], [9.75, 3.616, 8.936], [4.162, 0.549, 10.459], [0.046, 7.358, 6.734], [2.17, 4.778, 10.417], [9.394, 4.641, 10.112], [7.828, 9.237, 7.324], [9.975, 8.984, 21.057], [4.535, 2.034, 18.999], [5.216, 0.139, 14.363], [0.588, 0.234, 20.778], [7.306, 7.233, 22.148], [6.155, 1.983, 22.587], [4.716, 1.982, 21.068], [3.347, 8.975, 22.53], [7.226, 9.059, 18.742], [0.903, 5.484, 22.593], [9.836, 9.204, 18.864], [6.156, 5.487, 22.587], [4.495, 0.098, 16.91], [9.794, 1.904, 18.944], [7.307, 3.734, 22.153], [3.346, 5.478, 22.541], [4.586, 9.083, 18.944], [0.588, 3.732, 20.781], [9.972, 1.984, 21.06], [3.563, 7.191, 18.459], [3.31, 0.232, 20.582], [5.835, 3.732, 20.772], [3.347, 1.974, 22.546], [3.479, 8.429, 14.018], [9.974, 5.484, 21.056], [4.172, 5.887, 15.16], [0.903, 1.981, 22.597], [7.411, 5.865, 14.566], [7.283, 2.252, 18.448], [2.37, 0.623, 13.516], [9.512, 5.643, 18.757], [3.228, 0.288, 18.423], [8.85, 3.636, 18.403], [7.103, 4.964, 18.675], [0.674, 9.142, 17.354], [5.837, 7.23, 20.762], [4.718, 5.48, 21.067], [3.313, 7.22, 20.582], [8.594, 1.987, 22.525], [7.629, 6.916, 18.697], [7.932, 7.285, 16.776], [9.115, 2.798, 16.464], [2.055, 7.229, 22.167], [2.054, 3.729, 22.173], [8.563, 3.734, 20.568], [7.337, 0.051, 16.645], [8.884, 7.155, 15.102], [8.563, 0.238, 20.568], [7.304, 0.234, 22.151], [2.042, 5.894, 18.185], [8.414, 0.281, 18.441], [8.594, 8.984, 22.518], [2.621, 3.925, 18.52], [4.405, 5.22, 19.002], [5.867, 9.172, 17.228], [3.311, 3.721, 20.589], [0.904, 8.981, 22.594], [4.72, 8.98, 21.059], [1.987, 1.926, 18.353], [2.056, 0.23, 22.169], [1.887, 0.153, 16.584], [0.591, 7.234, 20.773], [5.693, 3.544, 18.151], [6.155, 8.984, 22.581], [8.595, 5.487, 22.52], [5.605, 7.098, 17.757], [8.565, 7.231, 20.566], [8.446, 9.143, 14.439], [10.494, 1.386, 14.492], [5.833, 0.234, 20.766], [0.68, 2.006, 16.714], [8.642, 0.496, 15.119], [5.644, 8.97, 13.408], [7.729, 2.061, 14.18], [2.116, 8.967, 18.673], [6.633, 7.623, 12.264], [3.901, 3.663, 17.021], [6.079, 6.076, 16.0], [6.006, 1.563, 13.37], [10.616, 7.614, 16.235], [3.17, 7.922, 16.572], [9.857, 0.269, 16.831], [3.677, 3.949, 15.096], [0.333, 5.763, 17.14], [0.704, 3.851, 17.557], [9.685, 5.265, 15.463], [6.556, 4.077, 16.315], [2.586, 9.428, 12.457], [3.427, 0.115, 15.203], [8.107, 3.966, 15.053]]}, "run_times": ["melt and quench of 2 cells with the learned potential PET-MAD, 64 runs (162 atoms): 2,016 to 4,498 s each on 4 vCPUs (AMD EPYC, Intel Xeon).", "r²SCAN relaxation, 128 runs (162 atoms): 100 to 1,011 s each on 16 vCPUs (AMD EPYC, Intel Xeon).", "HSE06 single point, 4 runs (162 atoms): 415 to 846 s each on 16 vCPUs (AMD EPYC, Intel Xeon)."]}